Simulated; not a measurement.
{"what": "The least recoil energy that knocks O off a surface, as in sputtering and in the ion step of plasma atomic layer etching", "surface": "fluorinated monoclinic HfO₂(-111), with 18.3 F per nm²", "kick": "It's given to the O atom, 25° from the outward normal, towards one azimuth that was drawn at random from those with no atom straight ahead.", "series": "Other records change the material, its ending, the modifier, its coverage, the kicked atoms or the angle.", "method": "Born–Oppenheimer molecular dynamics in plane-wave PAW DFT, with r²SCAN in VASP, a cutoff of 400 eV and no dipole correction. It has Γ alone, Gaussian smearing of 0.08 eV, whose free energy it follows, and the PAW files F, Hf_pv and O.", "search": "The kicked atoms are given one common velocity, and the rest start still, at 0 K. Velocity Verlet moves them on VASP's forces, with no thermostat and a time step that keeps each move under about 0.1 Å. As bonds stretch, the electrons are solved again from spin-polarised starts, and a lower state is taken. A trial near the threshold then goes back to about where that state became the lower. The energy that it still gains is added to the outward motion of the kicked atoms and their ligands. A trial ends once the leading atom has turned back, or has come clear, with whatever it carries, by 2.5 Å more than the covalent radii's sum and at least 4 Å, or by 0.8 Å less once it's over the whole slab and pulled by under 0.2 eV/Å. One that does neither in 1.6 ps or 700 steps, or that nears the slab's next image, counts as not leaving. One that is clear counts as leaving if it has energy to spare. That is its kinetic energy along the normal, less the binding that remains and the numerical drift of the total energy, of which a hot molecule, or one with atoms that weren't kicked, is charged only its rise's share. The binding comes from the slab and the fragment calculated apart, each neutral and as it stands. Kicks are tried until one that takes it off and one that doesn't lie within 6%. That assumes that a stronger kick never does less, which can fail where the atom runs into others or can take them with it. Where that seemed likely, a weaker kick was tried too.", "limits": "This is one site and one direction, and counts only the first flight. What leaves is taken to be neutral, and the electrons stay in their lowest state that was found. Their total spin is free to change, which a real flight may be too quick for, and would then cost more. There are no vibrations, which would spread the threshold, and no spin–orbit coupling, which would lower it for a heavy open-shell atom. It isn't the ion energy at which sputtering begins, since an ion passes on only part of its energy, and that has to be turned outwards.", "check_against_measurements": "Three thresholds in r²SCAN were checked against electron-beam damage. A threshold's largest part is the energy to free an atom, which was checked by 24 elements' cohesive energies, without zero-point or spin–orbit terms. In r²SCAN those are a mean of 0.36 eV (6%) off, and the differences between elements 0.51 eV (25%), of which 94% have the right sign. The three thresholds meet the marks that were set beforehand, and those differences miss theirs, of 20%. Neither check has a surface of this sort, so it's unchecked.", "slab": "Hf₃₆F₄₈O₄₈, over 131 Å². The slab was cut from the bulk crystal, with 3 trilayers, of which the lowest is held. Some of the top layer's O were each exchanged for two F, at places that were sought with the learned potential PET-MAD and ranked in r²SCAN+rVV10. That layer is an oxyfluoride, with about a quarter of the F below the surface. Its back has the same ending, which is held too. A search found a rearranged form of the unmodified surface that r²SCAN+rVV10 puts 1.99 eV a cell lower, which wasn't used. Its lattice is r²SCAN+rVV10's, from our DFT code. Its free atoms were relaxed in r²SCAN in VASP, to a largest force of 0.04 eV/Å.", "threshold_in_r²SCAN": {"eV": 11.3, "between_eV": [11.0, 11.6], "found": "as the middle of those two kicks, to within 2.7%", "the_O_leaves_just_above_it_as": "O", "ratio_to_the_frozen_removal_energy": 1.14}, "the_kicked_atoms": {"about": "In r²SCAN, before the kick. Bonds are judged by distance, up to 1.25 times the covalent radii's sum, but none is counted between a compound's cations, and only one for an H on a non-metal. Bader's charges scatter by about 0.1 e between like atoms.", "kicked_mass_Da": 16.0, "depth_of_the_O_under_the_highest_atom_Å": 1.84, "bonds_to_the_rest_Å": {"O–Hf": [1.96, 2.01, 2.14]}, "Bader_charges_e": {"the_kicked_O": -1.24, "mean_of_the_atoms_that_hold_it": {"Hf": 2.72}}, "the_slab's_gap_on_these_k_points_eV": 5.45}, "frozen_removal_energy": {"about": "The energy to take the kicked atoms far away with every atom frozen, theirs and the slab's, as single points on the r²SCAN structure. The slab and the free atoms are each neutral, and each the lowest that a few starting spins led to. The other methods start from r²SCAN's electronic states, and only rVV10 has long-range dispersion. Nothing relaxes, so it's more than a desorption energy.", "eV": {"r²SCAN": 9.9, "r²SCAN+rVV10": 10.01, "PBEsol": 10.17, "RPBE": 9.03, "HSE06": 9.54}, "the_methods": "agree that it costs energy", "spread_eV": 1.14, "spread_%_of_r²SCAN's": 11.5, "moments_in_r²SCAN_μB": {"free O": 2, "the slab that is left": 0.0}}, "trials_in_r²SCAN": [{"kick_eV": 11.0, "outcome": "the O turned back", "after_fs": 99, "steps_calculated": 53, "highest_rise_Å": 2.83, "gained_by_changes_of_spin_state_eV": 0.12, "drift_of_the_total_energy_%_of_the_kick": 1.1}, {"kick_eV": 11.6, "outcome": "O leaves", "after_fs": 125, "steps_calculated": 64, "highest_rise_Å": 4.49, "kinetic_energy_along_the_normal_eV": 0.34, "binding_that_remains_eV": 0.02, "spare_eV": 0.24, "gained_by_changes_of_spin_state_eV": 0.16, "drift_of_the_total_energy_%_of_the_kick": 0.7}, {"kick_eV": 15.62, "outcome": "O leaves", "after_fs": 43, "steps_calculated": 46, "highest_rise_Å": 3.74, "kinetic_energy_along_the_normal_eV": 4.17, "binding_that_remains_eV": 0.07, "spare_eV": 4.03, "gained_by_changes_of_spin_state_eV": 0.16, "drift_of_the_total_energy_%_of_the_kick": 0.4}], "least_energy_of_a_particle_that_could_give_the_kick": {"about": "By the kinematics of one elastic head-on collision, from the r²SCAN threshold. They hold only for one direct hit from behind the atom, as by an electron that has crossed a thin foil, and aren't thresholds for a plasma's ions.", "an_ion_eV": {"He": 17.6, "Ne": 11.5, "Ar": 13.8, "Kr": 21.0, "Xe": 29.2}, "an_electron_keV": 76.6}, "tests_of_the_method": {"The frozen removal energy in r²SCAN on a shifted 2×2 mesh": {"eV": 9.91, "difference_eV": 0.01, "difference_%": 0.1}}, "structure": {"about": "In Å, with atoms counted from 0.", "cell": [[11.87, 0.0, 0.0], [-4.945, 11.033, 0.0], [0.0, 0.0, 24.8]], "symbols": ["F", "F", "F", "F", "F", "F", "F", "F", "F", "F", "F", "F", "F", "F", "F", "F", "F", "F", "Hf", "Hf", "Hf", "O", "O", "O", "Hf", "Hf", "Hf", "Hf", "Hf", "Hf", "F", "F", "F", "Hf", "Hf", "Hf", "F", "F", "F", "O", "O", "O", "O", "O", "O", "O", "O", "O", "O", "O", "O", "O", "O", "O", "O", "O", "O", "Hf", "Hf", "Hf", "O", "O", "O", "Hf", "Hf", "Hf", "Hf", "Hf", "Hf", "O", "O", "O", "Hf", "Hf", "Hf", "O", "O", "O", "O", "O", "O", "O", "O", "O", "O", "O", "O", "O", "O", "O", "O", "O", "O", "F", "F", "F", "Hf", "Hf", "Hf", "F", "F", "F", "Hf", "Hf", "Hf", "Hf", "Hf", "Hf", "O", "O", "O", "Hf", "Hf", "Hf", "F", "F", "F", "F", "F", "F", "F", "F", "F", "F", "F", "F", "F", "F", "F", "F", "F", "F"], "positions": [[-1.868, 9.308, 2.0], [3.736, 5.632, 2.0], [9.338, 1.95, 2.002], [0.893, 5.012, 2.549], [6.496, 1.331, 2.55], [7.156, 8.689, 2.55], [2.478, 2.904, 2.79], [3.136, 10.257, 2.793], [8.741, 6.584, 2.793], [-0.059, 2.375, 2.91], [6.208, 6.051, 2.912], [0.603, 9.726, 2.913], [7.902, 3.656, 3.112], [2.297, 7.333, 3.113], [-3.308, 11.009, 3.113], [10.588, 0.273, 3.436], [4.982, 3.952, 3.436], [-0.624, 7.63, 3.437], [-1.566, 9.832, 3.786], [9.644, 2.478, 3.787], [4.039, 6.155, 3.787], [4.238, 0.622, 3.831], [-1.368, 4.301, 3.831], [4.898, 7.978, 3.832], [0.721, 3.875, 4.045], [6.986, 7.552, 4.046], [6.326, 0.195, 4.047], [3.796, 2.488, 4.232], [4.457, 9.844, 4.234], [-1.809, 6.166, 4.234], [2.743, 4.551, 4.499], [8.348, 0.873, 4.5], [-2.862, 8.229, 4.502], [1.144, 7.705, 4.713], [6.749, 4.027, 4.713], [0.484, 0.349, 4.714], [1.806, 2.053, 4.871], [8.072, 5.729, 4.874], [2.467, 9.407, 4.875], [5.873, 2.157, 4.941], [0.267, 5.835, 4.941], [6.533, 9.512, 4.942], [-0.677, 2.062, 5.205], [5.588, 5.74, 5.205], [-0.017, 9.419, 5.206], [8.494, 3.226, 5.455], [2.889, 6.904, 5.455], [-2.716, 10.583, 5.456], [4.469, 10.261, 6.17], [3.808, 2.905, 6.169], [-1.797, 6.584, 6.17], [6.596, 0.2, 6.484], [0.991, 3.877, 6.484], [7.257, 7.554, 6.485], [0.873, 7.608, 6.806], [0.213, 0.253, 6.807], [6.478, 3.93, 6.806], [5.502, 1.972, 7.085], [6.162, 9.327, 7.086], [-0.103, 5.65, 7.085], [4.214, 0.418, 7.277], [4.874, 7.773, 7.277], [-1.392, 4.096, 7.277], [0.363, 9.666, 7.291], [5.968, 5.988, 7.291], [-0.297, 2.311, 7.291], [-2.677, 10.824, 7.507], [2.928, 7.146, 7.507], [8.533, 3.468, 7.507], [-1.582, 9.04, 7.524], [9.629, 1.684, 7.524], [4.023, 5.362, 7.523], [8.345, 0.133, 7.71], [2.74, 3.81, 7.71], [-2.865, 7.488, 7.71], [2.419, 9.207, 7.982], [1.759, 1.852, 7.982], [8.024, 5.529, 7.982], [7.246, 1.907, 8.312], [-3.964, 9.262, 8.313], [1.641, 5.584, 8.313], [4.438, 2.87, 8.631], [5.097, 10.225, 8.632], [-1.168, 6.548, 8.632], [0.395, 9.901, 9.341], [-0.265, 2.545, 9.34], [6.0, 6.222, 9.34], [2.647, 0.048, 9.597], [8.912, 3.725, 9.597], [3.307, 7.403, 9.597], [3.025, 10.978, 9.847], [2.365, 3.623, 9.846], [-3.241, 7.301, 9.846], [0.177, 0.048, 9.953], [6.442, 3.725, 9.953], [0.837, 7.403, 9.952], [2.148, 9.115, 10.067], [7.753, 5.437, 10.066], [1.488, 1.76, 10.067], [5.505, 1.213, 10.33], [6.165, 8.568, 10.329], [-0.101, 4.891, 10.329], [4.446, 3.282, 10.566], [5.106, 10.638, 10.567], [-1.159, 6.96, 10.567], [-3.688, 9.247, 10.772], [7.522, 1.892, 10.773], [1.917, 5.57, 10.771], [9.608, 1.47, 10.954], [4.003, 5.148, 10.953], [-1.603, 8.826, 10.953], [-1.416, 3.291, 11.014], [4.85, 6.969, 11.014], [-0.756, 10.647, 11.014], [3.248, 1.825, 11.345], [-2.357, 5.503, 11.345], [3.908, 9.18, 11.345], [1.006, 9.496, 11.666], [0.347, 2.141, 11.666], [6.611, 5.818, 11.666], [-2.889, 10.723, 11.902], [8.322, 3.368, 11.902], [2.716, 7.045, 11.901], [5.754, 2.876, 12.011], [6.415, 10.23, 12.011], [0.149, 6.554, 12.01], [7.364, 0.771, 12.271], [8.024, 8.124, 12.269], [1.759, 4.448, 12.268], [5.161, 7.492, 12.792], [-1.102, 3.815, 12.791], [4.501, 0.137, 12.792]], "held_atoms": [0, 1, 2, 3, 4, 5, 6, 7, 8, 9, 10, 11, 12, 13, 14, 15, 16, 17, 18, 19, 20, 21, 22, 23, 24, 25, 26, 27, 28, 29, 30, 31, 32, 33, 34, 35, 36, 37, 38, 39, 40, 41, 42, 43, 44, 45, 46, 47], "kicked_atoms": [108], "direction_of_the_kick": [0.377, -0.191, 0.906], "moves_of_over_0.2_Å_by_the_end_of_the_trial_at_11.6_eV": {"O 88": [-0.08, -0.18, 0.21], "F 93": [0.06, -0.07, 0.27], "F 100": [0.11, -0.09, 0.21], "Hf 103": [0.01, 0.22, 0.14], "O 108": [1.56, -1.65, 4.49], "Hf 111": [-0.01, -0.24, 0.17], "F 118": [0.01, -0.18, 0.1], "F 121": [0.35, -0.45, 0.3], "F 124": [-0.36, 0.08, 0.28], "F 126": [0.23, -0.07, -0.04], "F 127": [0.17, -0.13, -0.01]}}, "run_times": ["r²SCAN relaxation in VASP (132 atoms): 915 s on 32 vCPUs (AMD EPYC).", "single point in VASP (r²SCAN), 6 runs (131 to 132 atoms): 212 to 725 s each on 32 vCPUs (AMD EPYC, Intel Xeon).", "single points of a free atom or molecule in VASP, in several spin states (r²SCAN) (1 atoms): 37 s on 16 vCPUs (AMD EPYC).", "a leg of a r²SCAN trajectory in VASP, 8 runs (132 atoms): 2,642 to 6,399 s each on 32 vCPUs (AMD EPYC).", "single points in VASP (r²SCAN, r²SCAN+rVV10, PBEsol, RPBE), 2 runs (131 to 132 atoms): 393 to 1,367 s each on 32 vCPUs (AMD EPYC).", "single points of a free atom or molecule in VASP, in several spin states (r²SCAN, r²SCAN+rVV10, PBEsol, RPBE) (1 atoms): 45 s on 16 vCPUs (AMD EPYC).", "r²SCAN single point in VASP, with Bader's charges by critic2 (132 atoms): 245 s on 32 vCPUs (AMD EPYC).", "single points in VASP (r²SCAN, HSE06), 2 runs (131 to 132 atoms): 1,082 to 1,683 s each on 32 vCPUs (AMD EPYC, Intel Xeon).", "single points of a free atom or molecule in VASP, in several spin states (r²SCAN, HSE06) (1 atoms): 55 s on 16 vCPUs (AMD EPYC)."]}